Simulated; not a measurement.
{"formula": "TlCeF6", "space_group": "Fm-3m", "property": "effective masses", "method": {"name": "r²SCAN without spin–orbit coupling or phonons, as the bare bands' conductivity masses, averaged over each edge's carriers at 300 K", "program": "The DFT code and BoltzTraP2 26.3.1"}, "notes": ["The distance to the next band is the least at one k-point, among the states within 0.1 eV of the edge.", "A density-of-states mass is that of one band with both spins which would hold as many carriers.", "Spin–orbit coupling on its heavy atoms can change the masses markedly.", "The moments are held in their order, which a real crystal may have lost at 300 K. Another order, even of nearly the same energy, can halve or double a heavy mass.", "Values are capped at 50 mₑ. A heavier mass is only rough, and the interpolation's noise can make it far too light.", "The remaining notes are on the crystal's structure and ground state.", "r²SCAN leaves the 4f electron of trivalent Ce at the Fermi level, which can make an insulator a metal. A partly filled 4f shell has several states in r²SCAN, and a calculation can end in one that is up to 0.1 eV per atom above the lowest.", "r²SCAN can choose the wrong magnetic order, or give one to a crystal that really has none."], "caution": "Some of these results are doubtful; see the notes after them.", "values": {"electron_mass_mₑ": "over 50", "electron_density_of_states_mass_mₑ": 34, "effective_density_of_conduction_states_at_300_K_per_cm3": 5e+21, "conduction_bottom_at": "Γ", "distance_to_the_next_conduction_band_of_its_spin_eV": 0.24, "distance_to_the_conduction_bottom_of_the_other_spin_eV": 0.08, "hole_mass_mₑ": 3.4, "hole_density_of_states_mass_mₑ": 1.6, "effective_density_of_valence_states_at_300_K_per_cm3": 5e+19, "valence_top_at": "Γ", "distance_to_the_next_valence_band_of_its_spin_eV": "over 3", "distance_to_the_valence_top_of_the_other_spin_eV": "over 3"}, "structure": {"cell": {"a": 9.016}, "sites": [["Tl", "4a", 0, 0, 0], ["Ce", "4b", 0.5, 0.5, 0.5], ["F", "24e", 0.2574, 0, 0]], "relaxed_in": "r²SCAN", "starting_structure": "a calculated one from the Alexandria database"}, "ground_state": {"method": "r²SCAN", "program": "dft", "energy_above_hull_meV_per_atom": 157, "magnetic_order": "ferromagnetic"}, "notes_on_the_results": {"notes": ["Electrons, whose edge lies at Γ: 1300 mₑ in all directions. Their density-of-states mass, that of one band with both spins which would hold as many carriers as all their valleys do, is 33.9 mₑ. At the edge's own wavevector, the next band of its spin lies 0.39 eV higher. Among the states within 0.1 eV of the edge, that vertical distance falls to about 0.24 eV. The other spin's edge lies about 0.08 eV higher.", "Holes, whose edge lies at Γ: 3.36 mₑ in all directions. Their density-of-states mass, that of one band with both spins which would hold as many carriers as all their valleys do, is 1.58 mₑ. At the edge's own wavevector, the next band of its spin lies 3.82 eV lower. Among the states within 0.1 eV of the edge, that vertical distance falls to about 3.70 eV. The other spin's edge lies about 3.48 eV lower.", "HSE06 puts the conduction bottom at W, so the electrons' masses may differ from these.", "The gap of these bands, 0.22 eV, is well under HSE06's, 1.10, so their edges may be other states than the real ones, or have other shapes.", "The conduction band may be cerium's 4f, which r²SCAN misplaces.", "The remaining notes are on the crystal's structure and ground state.", "In r²SCAN, a gap as narrow as this crystal's is often half the real one, or less."], "on_the_method": {"known_error": "We have no test on magnets or on bands as narrow as its electrons' and holes', whose masses depend strongly on the functional, and whose real carriers often hop as small polarons."}}, "run_times": {"this_property": ["r²SCAN single point with band energies, 2 runs (8 atoms, 6×6×6 k-mesh, spin-polarised): 14 s (bands at 20 k-points) and 20 s (bands at 44 k-points) on 4 vCPUs (Intel Xeon).", "r²SCAN single point with band energies, 2 runs (8 atoms, 6×6×6 k-mesh, bands at 320 k-points, spin-polarised): 14 to 24 s each on 16 vCPUs (Intel Xeon).", "BoltzTraP2, band interpolation and Boltzmann transport (8 atoms, 9 bands, 40 irreducible k-points): 5 s on 4 vCPUs (Intel Xeon).", "Together these used 13 vCPU-minutes."]}}